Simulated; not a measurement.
{"material": "RhO₂ on GaN(000-1)", "family": "contacts to nitride semiconductors", "design": {"semiconductor": "GaN", "face": "(000-1)", "contact": "RhO2"}, "name": "RhO₂ on GaN(000-1)", "semiconductor": "GaN", "semiconductor_face": "(000-1)", "contact": "RhO2", "contact_structure": "relaxed from COD 1538934", "contact_space_group": "P4_2/mnm", "spin": "none, so any magnetic order is left out", "terminating_element": null, "segregated_element": null, "method": "Periodic cells of alternating semiconductor and contact, each with two interfaces and its own orientation of the contact, which takes the strain. The learned potential PET-MAD chose each cell's endings and arrangement. Our DFT code then relaxed all but the semiconductor's middle in r²SCAN (PAW, 480 eV). A barrier joins r²SCAN's Fermi level to the bulk's HSE06 band edges through the electrostatic potential in that middle, with spin–orbit coupling in the valence edge. It is the named face's, and the interface energy is the mean of that face's and the opposite one's. The interface energy is against the bulk semiconductor and the strained contact, whose strain energy is the learned potential's, at the chemical potentials given, which are in the middle of any range that is left free, and against the pure element for any added atoms. That with no reservoir has each cell at the potentials that favour it least, of those that the two crystals allow. A relaxation has settled once its forces are under 0.12 eV/Å and the next step promises under 0.03 eV, or once they are under 0.35 eV/Å and two steps have gained under 0.03 eV.", "check_against_measurements": {"summary": "This method failed its comparison with measurements on such contacts. Against published electron barriers of 13 contacts on GaN and AlN, it was 1.16 eV off (root mean square), though studies of n-type and p-type layers differ by more than that among themselves. Within one study, the difference between two contacts was 1.00 eV off, which is worse than the 0.42 eV of predicting none. AlGaN₂, BN, most compounds and interface energies are unchecked. That comparison came before the search was made to favour stoichiometric faces, and a rerun of most of its cases was still worse than predicting none. The calculated gaps of GaN and AlN are 3.15 and 5.61 eV, against a measured 3.43 (Liu et al., MRS Proceedings) and 6.02 (Physical Review B 82, 075208, 2010). So these values are this method's, and aren't known to be a real contact's.", "properties": {}}, "notes": ["on this polar face the barrier is rough, as the potential's slope in the semiconductor's middle is followed in a straight line to the face", "every interface is clean and at 0 K; the search lets the outer 3 to 4 Å of each crystal mix, which for a reactive metal can take up most or all of the contact, as that may be only 11 Å thick", "the search is short and can miss the lowest arrangement, and the barriers have no image lowering or band bending", "the k-mesh is shifted to leave out the zone's centre, so states at a band's very edge aren't sampled; a negative barrier means that the Fermi level lies in the band, and its size is rough", "VASP supplied the band edges' small steps from the k-mesh to the true extrema, and the spin–orbit shift", "in choosing the cells, any more or less N than a stoichiometric face has was priced at whichever end of the semiconductor's range of chemical potentials favours it least", "the search could add or remove outer atoms, so the element that meets the contact needn't be the one that usually ends this face"], "caution": "Some of these results are doubtful; see the notes after them.", "electron_barrier_eV": 1.74, "hole_barrier_eV": 1.42, "hse06_band_gap_eV": 3.15, "interface_energy_J_per_m2": -1.59, "interface_energy_with_no_reservoir_J_per_m2": 0.11, "values_are": "means over the cells", "cells_without_a_result": 0, "barrier_standard_error_eV": 0.47, "barrier_standard_error_is": "from these cells' scatter", "chemical_potentials_against_the_elements_eV": {"Ga": -0.65, "N": -0.65, "Rh": -1.43, "O": -0.71}, "cells": [{"contact_face": "(101)", "contact_strains_percent": [1.4, -5.2], "area_angstrom2": 70.4, "formula": "Ga74N63O58Rh24", "electron_barrier_eV": 2.21, "hole_barrier_eV": 0.95, "interface_energy_J_per_m2": -1.51, "rough_electron_barrier_at_the_opposite_face_eV": 1.57, "k_mesh": [6, 2, 1], "largest_force_eV_per_angstrom": 0.116, "relaxation_settled": true, "thickest_mixed_layer_angstrom": 3.2, "contact_atoms": 82, "contact_atoms_over_3.6_angstrom_from_the_semiconductors": 32, "structure_from_the_learned_potential": {"lattice_angstrom": [[4.783, 2.761, 0.0], [-6.377, 11.045, 0.0], [1.076, -4.075, 34.367]], "species": ["O", "O", "O", "O", "O", "O", "Rh", "Rh", "Rh", "Rh", "Rh", "Rh", "Ga", "O", "O", "O", "O", "O", "O", "O", "O", "O", "Ga", "Ga", "Ga", "Ga", "Ga", "Ga", "Ga", "Ga", "N", "O", "N", "N", "N", "N", "N", "N", "Ga", "Ga", "Ga", "Ga", "Ga", "Ga", "Ga", "Ga", "N", "N", "N", "N", "N", "N", "N", "N", "Ga", "Ga", "Ga", "Ga", "Ga", "Ga", "Ga", "Ga", "N", "N", "N", "N", "N", "N", "N", "N", "Ga", "Ga", "Ga", "Ga", "Ga", "Ga", "Ga", "Ga", "N", "N", "N", "N", "N", "N", "N", "N", "Ga", "Ga", "Ga", "Ga", "Ga", "Ga", "Ga", "Ga", "N", "N", "N", "N", "N", "N", "N", "N", "Ga", "Ga", "Ga", "Ga", "Ga", "Ga", "Ga", "Ga", "N", "N", "N", "N", "N", "N", "N", "N", "Ga", "Ga", "Ga", "Ga", "Ga", "Ga", "Ga", "Ga", "N", "N", "N", "N", "N", "N", "N", "N", "Ga", "Ga", "Ga", "Ga", "Ga", "Ga", "Ga", "N", "Ga", "N", "N", "N", "N", "N", "N", "N", "Ga", "Ga", "O", "O", "O", "Ga", "O", "Ga", "Ga", "Ga", "O", "O", "Ga", "Ga", "O", "O", "O", "O", "O", "O", "O", "O", "Rh", "Rh", "Rh", "Rh", "Rh", "Rh", "O", "Ga", "O", "O", "O", "O", "O", "O", "O", "O", "O", "Rh", "Rh", "Rh", "Rh", "Rh", "Rh", "O", "O", "O", "O", "O", "O", "O", "O", "O", "O", "O", "O", "Rh", "Rh", "Rh", "Rh", "Rh", "Rh", "O", "O", "O", "O", "O", "O"], "cartesian_positions_angstrom": [[1.457, 3.389, -14.802], [-0.859, 1.888, -14.73], [-3.041, 5.402, -14.594], [-0.519, 6.754, -14.584], [-2.872, 10.485, -14.422], [-5.253, 9.395, -14.352], [-2.215, 6.869, -13.706], [-0.124, 3.382, -13.75], [3.037, 3.288, -13.731], [1.191, 6.524, -13.671], [-1.02, 10.292, -13.625], [-4.88, 11.279, -13.543], [-3.556, 9.084, -13.369], [-3.971, 7.369, -12.732], [-1.738, 8.605, -12.729], [0.521, 4.941, -12.652], [1.745, 2.164, -12.634], [-1.788, 3.305, -12.624], [-0.169, 0.365, -12.553], [0.534, 7.421, -12.061], [-4.254, 10.24, -12.006], [-1.517, 11.025, -11.948], [0.09, 5.764, -10.988], [3.122, 5.56, -10.807], [-1.576, 8.349, -10.792], [1.682, 2.637, -10.769], [1.49, 8.268, -10.682], [-6.326, 11.033, -10.693], [-3.086, 10.984, -10.667], [-0.097, 11.124, -10.647], [-1.608, 6.409, -10.28], [0.028, 3.596, -10.157], [3.168, 3.726, -10.172], [-0.039, 9.24, -10.018], [-3.169, 9.124, -9.999], [-4.759, 11.958, -10.006], [1.635, 6.407, -9.974], [-1.648, 12.085, -9.845], [-1.601, 6.434, -8.208], [3.197, 3.69, -8.162], [-0.023, 9.214, -8.094], [-3.187, 9.176, -8.079], [1.598, 6.428, -8.08], [-4.77, 11.952, -8.082], [0.011, 3.67, -8.119], [-1.61, 11.994, -7.977], [-0.02, 5.504, -7.518], [1.607, 2.779, -7.498], [-1.571, 2.756, -7.488], [-3.181, 5.524, -7.493], [-1.588, 8.239, -7.465], [-0.016, 0.052, -7.419], [-3.202, 11.021, -7.409], [-0.006, 11.039, -7.41], [-4.779, 8.277, -5.482], [-3.193, 11.035, -5.48], [-3.183, 5.526, -5.532], [-1.59, 8.266, -5.516], [-1.589, 2.76, -5.52], [-0.011, 5.519, -5.534], [-0.005, 0.02, -5.486], [1.6, 2.77, -5.524], [-1.595, 11.973, -4.862], [-4.782, 11.98, -4.864], [0.002, 9.19, -4.869], [-3.178, 9.192, -4.857], [1.59, 6.438, -4.896], [-1.592, 6.431, -4.872], [3.178, 3.691, -4.866], [0.001, 3.682, -4.884], [-1.594, 11.965, -2.917], [-4.783, 11.965, -2.917], [0.0, 9.204, -2.917], [-3.188, 9.204, -2.917], [1.594, 6.443, -2.917], [-1.594, 6.443, -2.917], [3.188, 3.682, -2.917], [0.0, 3.682, -2.917], [-4.783, 8.284, -2.277], [-3.188, 11.045, -2.277], [-3.188, 5.522, -2.277], [-1.594, 8.284, -2.277], [-1.594, 2.761, -2.277], [0.0, 5.522, -2.277], [0.0, 0.0, -2.277], [1.594, 2.761, -2.277], [-4.783, 8.284, -0.32], [-3.188, 11.045, -0.32], [-3.188, 5.522, -0.32], [-1.594, 8.284, -0.32], [-1.594, 2.761, -0.32], [0.0, 5.522, -0.32], [0.0, 0.0, -0.32], [1.594, 2.761, -0.32], [-1.594, 11.965, 0.32], [-4.783, 11.965, 0.32], [0.0, 9.204, 0.32], [-3.188, 9.204, 0.32], [1.594, 6.443, 0.32], [-1.594, 6.443, 0.32], [3.188, 3.682, 0.32], [0.0, 3.682, 0.32], [-1.594, 11.965, 2.277], [-4.783, 11.965, 2.277], [0.0, 9.204, 2.277], [-3.188, 9.204, 2.277], [1.594, 6.443, 2.277], [-1.594, 6.443, 2.277], [3.188, 3.682, 2.277], [0.0, 3.682, 2.277], [-4.783, 8.284, 2.917], [-3.188, 11.045, 2.917], [-3.188, 5.522, 2.917], [-1.594, 8.284, 2.917], [-1.594, 2.761, 2.917], [0.0, 5.522, 2.917], [0.0, 0.0, 2.917], [1.594, 2.761, 2.917], [-4.776, 8.262, 4.886], [-3.19, 11.025, 4.857], [-3.185, 5.54, 4.903], [-1.592, 8.292, 4.898], [-1.589, 2.778, 4.852], [-0.01, 5.545, 4.878], [0.004, -0.016, 4.871], [1.592, 2.771, 4.857], [-1.602, 11.933, 5.497], [-4.771, 11.965, 5.465], [-0.004, 9.202, 5.565], [-3.202, 9.206, 5.541], [1.602, 6.442, 5.49], [-1.593, 6.463, 5.546], [3.193, 3.695, 5.451], [0.001, 3.696, 5.483], [1.612, 0.94, 7.402], [1.626, 6.423, 7.439], [3.185, 3.718, 7.382], [-1.615, 11.895, 7.441], [0.022, 3.714, 7.433], [-3.204, 9.211, 7.518], [-1.592, 6.503, 7.551], [1.623, 2.775, 8.002], [-0.025, 9.179, 7.574], [-1.656, 8.344, 8.222], [-1.596, 13.769, 7.894], [-3.162, 5.469, 8.067], [0.023, 5.544, 8.092], [-1.544, 2.784, 8.091], [-4.795, 8.299, 8.171], [-3.237, 11.053, 8.196], [4.739, 2.702, 9.765], [-3.081, 5.475, 10.007], [0.138, 9.086, 10.314], [-1.592, 6.493, 10.258], [1.7, 4.566, 10.237], [0.047, 5.559, 10.054], [0.172, 1.681, 10.156], [0.015, 10.952, 10.123], [-1.45, 2.636, 10.08], [-3.344, 11.138, 10.194], [3.199, 1.96, 10.404], [-4.989, 10.203, 10.586], [1.597, 2.789, 9.996], [-1.586, 8.37, 10.389], [-1.714, 10.52, 10.774], [1.129, 6.797, 11.031], [-0.853, 4.156, 10.932], [-3.317, 8.426, 11.29], [3.527, 4.658, 12.089], [-1.178, 7.855, 12.411], [-3.505, 11.433, 12.394], [1.393, 2.933, 12.263], [0.604, 7.387, 12.92], [-1.661, 10.765, 12.843], [-5.081, 10.132, 12.799], [-0.492, 3.471, 12.866], [1.831, 4.805, 12.906], [-2.899, 7.268, 13.019], [2.387, 6.634, 13.596], [2.684, 2.045, 13.34], [4.459, 2.704, 13.576], [0.084, 10.182, 13.654], [0.078, 5.156, 13.824], [0.246, 7.672, 14.766], [-1.944, 11.094, 14.676], [2.323, 3.799, 14.541], [-2.255, 6.385, 14.66], [-4.426, 9.955, 14.569], [-0.088, 2.689, 14.617], [-1.471, 7.868, 15.59], [-3.65, 11.569, 15.435], [0.637, 4.244, 15.572], [-0.167, 11.063, 15.49], [4.147, 3.744, 15.413], [2.004, 7.476, 15.567], [-3.181, 8.217, 16.367], [1.079, 0.879, 16.301], [-1.031, 4.57, 16.448], [-0.721, 9.468, 16.48], [-2.828, 13.146, 16.303], [1.479, 5.788, 16.43], [-3.116, 5.628, 17.298], [-5.216, 9.399, 17.105], [-0.961, 1.926, 17.175], [-0.773, 7.156, 17.313], [-2.796, 10.778, 17.164], [1.366, 3.41, 17.196], [-0.066, 8.788, 18.192], [-2.132, 12.396, 18.01], [2.116, 4.96, 18.115], [-3.492, 9.239, 18.026], [0.81, 1.757, 18.066], [-1.335, 5.49, 18.151], [-1.812, 9.025, 19.101], [2.576, 1.607, 18.916], [0.427, 5.356, 18.992], [-4.185, 7.699, 18.965], [-6.246, 11.221, 19.01], [-1.942, 3.822, 19.15]]}, "structure_relaxed_in_r2scan": {"lattice_angstrom": [[4.783, 2.761, 0.0], [-6.377, 11.045, 0.0], [1.101, -4.053, 34.381]], "species": ["O", "O", "O", "O", "O", "O", "Rh", "Rh", "Rh", "Rh", "Rh", "Rh", "Ga", "O", "O", "O", "O", "O", "O", "O", "O", "O", "Ga", "Ga", "Ga", "Ga", "Ga", "Ga", "Ga", "Ga", "N", "O", "N", "N", "N", "N", "N", "N", "Ga", "Ga", "Ga", "Ga", "Ga", "Ga", "Ga", "Ga", "N", "N", "N", "N", "N", "N", "N", "N", "Ga", "Ga", "Ga", "Ga", "Ga", "Ga", "Ga", "Ga", "N", "N", "N", "N", "N", "N", "N", "N", "Ga", "Ga", "Ga", "Ga", "Ga", "Ga", "Ga", "Ga", "N", "N", "N", "N", "N", "N", "N", "N", "Ga", "Ga", "Ga", "Ga", "Ga", "Ga", "Ga", "Ga", "N", "N", "N", "N", "N", "N", "N", "N", "Ga", "Ga", "Ga", "Ga", "Ga", "Ga", "Ga", "Ga", "N", "N", "N", "N", "N", "N", "N", "N", "Ga", "Ga", "Ga", "Ga", "Ga", "Ga", "Ga", "Ga", "N", "N", "N", "N", "N", "N", "N", "N", "Ga", "Ga", "Ga", "Ga", "Ga", "Ga", "Ga", "N", "Ga", "N", "N", "N", "N", "N", "N", "N", "Ga", "Ga", "O", "O", "O", "Ga", "O", "Ga", "Ga", "Ga", "O", "O", "Ga", "Ga", "O", "O", "O", "O", "O", "O", "O", "O", "Rh", "Rh", "Rh", "Rh", "Rh", "Rh", "O", "Ga", "O", "O", "O", "O", "O", "O", "O", "O", "O", "Rh", "Rh", "Rh", "Rh", "Rh", "Rh", "O", "O", "O", "O", "O", "O", "O", "O", "O", "O", "O", "O", "Rh", "Rh", "Rh", "Rh", "Rh", "Rh", "O", "O", "O", "O", "O", "O"], "cartesian_positions_angstrom": [[1.456, 3.495, -14.831], [-0.807, 1.879, -14.782], [-3.044, 5.398, -14.61], [-0.514, 6.805, -14.614], [-2.862, 10.476, -14.422], [-5.24, 9.396, -14.342], [-2.209, 6.873, -13.723], [-0.101, 3.367, -13.76], [3.027, 3.375, -13.738], [1.19, 6.496, -13.688], [-1.014, 10.309, -13.636], [-4.913, 11.292, -13.553], [-3.544, 9.101, -13.345], [-3.971, 7.392, -12.738], [-1.728, 8.606, -12.733], [0.412, 4.964, -12.652], [1.596, 2.254, -12.665], [-1.804, 3.029, -12.663], [-0.195, 0.311, -12.554], [0.577, 7.432, -12.081], [-4.241, 10.275, -12.017], [-1.506, 11.01, -11.946], [0.092, 5.805, -10.984], [3.126, 5.538, -10.794], [-1.573, 8.361, -10.786], [1.659, 2.659, -10.775], [1.503, 8.278, -10.683], [-6.328, 11.044, -10.677], [-3.081, 11.0, -10.659], [-0.093, 11.123, -10.641], [-1.603, 6.43, -10.268], [0.019, 3.597, -10.141], [3.163, 3.714, -10.156], [-0.029, 9.241, -10.018], [-3.167, 9.139, -10.002], [-4.76, 11.976, -10.015], [1.647, 6.414, -9.98], [-1.636, 12.089, -9.85], [-1.599, 6.437, -8.198], [3.194, 3.688, -8.152], [-0.019, 9.215, -8.088], [-3.187, 9.181, -8.076], [1.601, 6.429, -8.082], [-4.771, 11.96, -8.083], [0.009, 3.672, -8.115], [-1.608, 11.997, -7.978], [-0.019, 5.507, -7.521], [1.602, 2.782, -7.494], [-1.571, 2.757, -7.488], [-3.179, 5.526, -7.494], [-1.587, 8.244, -7.467], [-0.013, 0.053, -7.422], [-3.202, 11.027, -7.417], [-0.004, 11.041, -7.416], [-4.779, 8.278, -5.482], [-3.194, 11.036, -5.481], [-3.183, 5.526, -5.528], [-1.59, 8.266, -5.512], [-1.588, 2.759, -5.518], [-0.011, 5.519, -5.532], [-0.006, 0.022, -5.485], [1.597, 2.77, -5.518], [-1.594, 11.975, -4.866], [-4.781, 11.981, -4.866], [0.003, 9.192, -4.873], [-3.178, 9.194, -4.861], [1.59, 6.439, -4.898], [-1.592, 6.432, -4.875], [3.178, 3.692, -4.867], [0.0, 3.684, -4.885], [-1.594, 11.965, -2.917], [-4.783, 11.965, -2.917], [0.0, 9.204, -2.917], [-3.188, 9.204, -2.917], [1.594, 6.443, -2.917], [-1.594, 6.443, -2.917], [3.188, 3.682, -2.917], [0.0, 3.682, -2.917], [-4.783, 8.284, -2.277], [-3.188, 11.045, -2.277], [-3.188, 5.522, -2.277], [-1.594, 8.284, -2.277], [-1.594, 2.761, -2.277], [0.0, 5.522, -2.277], [0.0, 0.0, -2.277], [1.594, 2.761, -2.277], [-4.783, 8.284, -0.32], [-3.188, 11.045, -0.32], [-3.188, 5.522, -0.32], [-1.594, 8.284, -0.32], [-1.594, 2.761, -0.32], [0.0, 5.522, -0.32], [0.0, 0.0, -0.32], [1.594, 2.761, -0.32], [-1.594, 11.965, 0.32], [-4.783, 11.965, 0.32], [0.0, 9.204, 0.32], [-3.188, 9.204, 0.32], [1.594, 6.443, 0.32], [-1.594, 6.443, 0.32], [3.188, 3.682, 0.32], [0.0, 3.682, 0.32], [-1.594, 11.965, 2.277], [-4.783, 11.965, 2.277], [0.0, 9.204, 2.277], [-3.188, 9.204, 2.277], [1.594, 6.443, 2.277], [-1.594, 6.443, 2.277], [3.188, 3.682, 2.277], [0.0, 3.682, 2.277], [-4.783, 8.284, 2.917], [-3.188, 11.045, 2.917], [-3.188, 5.522, 2.917], [-1.594, 8.284, 2.917], [-1.594, 2.761, 2.917], [0.0, 5.522, 2.917], [0.0, 0.0, 2.917], [1.594, 2.761, 2.917], [-4.777, 8.258, 4.884], [-3.19, 11.021, 4.856], [-3.186, 5.533, 4.901], [-1.594, 8.286, 4.898], [-1.591, 2.774, 4.85], [-0.011, 5.54, 4.875], [0.004, -0.02, 4.87], [1.59, 2.767, 4.857], [-1.601, 11.93, 5.498], [-4.771, 11.962, 5.467], [-0.003, 9.197, 5.566], [-3.201, 9.202, 5.541], [1.601, 6.436, 5.493], [-1.593, 6.457, 5.551], [3.194, 3.692, 5.452], [-0.0, 3.693, 5.485], [1.612, 0.931, 7.4], [1.619, 6.414, 7.441], [3.187, 3.71, 7.378], [-1.614, 11.89, 7.442], [0.013, 3.708, 7.433], [-3.208, 9.208, 7.515], [-1.593, 6.486, 7.55], [1.62, 2.774, 7.998], [-0.023, 9.172, 7.568], [-1.656, 8.332, 8.221], [-1.594, 13.763, 7.896], [-3.166, 5.461, 8.078], [0.023, 5.532, 8.109], [-1.553, 2.772, 8.098], [-4.794, 8.288, 8.172], [-3.237, 11.048, 8.198], [4.745, 2.694, 9.761], [-3.091, 5.461, 10.017], [0.129, 9.075, 10.334], [-1.601, 6.478, 10.277], [1.701, 4.552, 10.306], [0.04, 5.552, 10.07], [0.177, 1.674, 10.158], [0.014, 10.938, 10.12], [-1.452, 2.626, 10.074], [-3.346, 11.147, 10.194], [3.198, 1.971, 10.392], [-4.99, 10.188, 10.59], [1.599, 2.784, 9.96], [-1.592, 8.354, 10.343], [-1.714, 10.528, 10.78], [1.106, 6.789, 11.044], [-0.853, 4.137, 10.937], [-3.304, 8.4, 11.275], [3.546, 4.657, 12.1], [-1.201, 7.83, 12.436], [-3.512, 11.417, 12.357], [1.385, 2.893, 12.294], [0.571, 7.308, 12.967], [-1.676, 10.781, 12.851], [-5.103, 10.157, 12.795], [-0.495, 3.464, 12.87], [1.867, 4.734, 12.92], [-2.905, 7.284, 13.031], [2.399, 6.59, 13.603], [2.641, 1.982, 13.407], [4.437, 2.718, 13.601], [0.085, 10.226, 13.685], [0.087, 5.212, 13.764], [0.248, 7.638, 14.812], [-1.938, 11.099, 14.695], [2.329, 3.793, 14.576], [-2.285, 6.412, 14.694], [-4.44, 9.998, 14.586], [-0.128, 2.729, 14.65], [-1.482, 7.889, 15.62], [-3.641, 11.595, 15.435], [0.639, 4.287, 15.567], [-0.163, 11.081, 15.509], [4.154, 3.754, 15.418], [2.006, 7.48, 15.582], [-3.178, 8.274, 16.388], [1.098, 0.925, 16.291], [-1.02, 4.66, 16.428], [-0.682, 9.48, 16.482], [-2.782, 13.132, 16.287], [1.534, 5.792, 16.426], [-3.121, 5.598, 17.337], [-5.184, 9.427, 17.124], [-0.951, 1.9, 17.199], [-0.838, 7.208, 17.348], [-2.724, 10.778, 17.187], [1.338, 3.446, 17.197], [-0.057, 8.82, 18.222], [-2.116, 12.422, 18.016], [2.128, 4.981, 18.129], [-3.476, 9.28, 18.07], [0.819, 1.775, 18.067], [-1.333, 5.512, 18.169], [-1.824, 9.047, 19.199], [2.579, 1.619, 18.908], [0.439, 5.439, 18.978], [-4.191, 7.722, 18.983], [-6.225, 11.244, 19.026], [-1.911, 3.831, 19.151]]}}, {"contact_face": "(101)", "contact_strains_percent": [6.6, 1.4], "area_angstrom2": 52.8, "formula": "Ga60N52O49Rh20", "electron_barrier_eV": 1.27, "hole_barrier_eV": 1.89, "interface_energy_J_per_m2": -1.68, "rough_electron_barrier_at_the_opposite_face_eV": 0.0, "k_mesh": [6, 4, 1], "largest_force_eV_per_angstrom": 0.114, "relaxation_settled": true, "thickest_mixed_layer_angstrom": 0.5, "contact_atoms": 69, "contact_atoms_over_3.6_angstrom_from_the_semiconductors": 36, "structure_from_the_learned_potential": {"lattice_angstrom": [[4.783, 2.761, 0.0], [-4.783, 8.284, 0.0], [1.824, -1.783, 38.618]], "species": ["O", "O", "O", "O", "Rh", "Rh", "Rh", "Rh", "O", "O", "O", "O", "O", "O", "O", "O", "Ga", "Ga", "Ga", "Ga", "Ga", "Ga", "N", "N", "N", "N", "Ga", "Ga", "Ga", "Ga", "Ga", "Ga", "N", "N", "N", "N", "N", "N", "Ga", "Ga", "Ga", "Ga", "Ga", "Ga", "N", "N", "N", "N", "N", "N", "Ga", "Ga", "Ga", "Ga", "Ga", "Ga", "N", "N", "N", "N", "N", "N", "Ga", "Ga", "Ga", "Ga", "Ga", "Ga", "N", "N", "N", "N", "N", "N", "Ga", "Ga", "Ga", "Ga", "Ga", "Ga", "N", "N", "N", "N", "N", "N", "Ga", "Ga", "Ga", "Ga", "Ga", "Ga", "N", "N", "N", "N", "N", "N", "Ga", "Ga", "Ga", "Ga", "Ga", "Ga", "N", "N", "N", "N", "N", "N", "Ga", "Ga", "Ga", "Ga", "Ga", "Ga", "N", "N", "N", "N", "N", "N", "O", "Ga", "Ga", "Ga", "Ga", "Ga", "Ga", "O", "O", "O", "O", "O", "O", "O", "O", "Rh", "Rh", "Rh", "Rh", "O", "O", "O", "O", "O", "O", "O", "O", "Rh", "Rh", "Rh", "Rh", "O", "O", "O", "O", "O", "O", "O", "O", "Rh", "Rh", "Rh", "Rh", "O", "O", "O", "O", "O", "O", "O", "O", "Rh", "Rh", "Rh", "Rh", "O", "O", "O", "O"], "cartesian_positions_angstrom": [[-2.406, 9.145, -14.312], [0.34, 9.918, -14.312], [0.003, 5.028, -14.225], [2.763, 5.768, -14.226], [3.406, 2.442, -13.684], [-2.557, 7.254, -13.685], [1.08, 6.613, -13.6], [-0.11, 3.148, -13.602], [-2.75, 5.443, -12.815], [1.741, 3.177, -12.815], [-0.535, 1.334, -12.695], [-0.706, 7.151, -12.699], [-1.242, 9.961, -11.898], [-3.154, 7.749, -11.897], [1.363, 5.952, -11.614], [-0.539, 3.726, -11.618], [-0.503, 5.577, -11.569], [2.986, 5.058, -11.568], [1.92, 2.497, -11.067], [-3.253, 5.936, -11.068], [-1.556, 8.289, -10.891], [0.024, 11.073, -10.89], [-1.576, 6.331, -10.157], [3.1, 3.751, -10.155], [0.031, 9.052, -10.006], [1.475, 1.023, -10.006], [-1.597, 6.442, -8.261], [3.188, 3.676, -8.26], [-0.012, 9.179, -8.142], [1.568, 0.919, -8.141], [0.031, 3.669, -7.756], [1.601, 6.47, -7.757], [3.197, 5.512, -7.505], [-0.003, 5.53, -7.506], [-1.615, 8.248, -7.502], [4.744, 2.757, -7.5], [-3.158, 5.541, -7.462], [1.629, 2.773, -7.46], [1.592, 8.33, -5.485], [-1.598, 8.284, -5.552], [3.19, 5.486, -5.45], [-0.029, 5.541, -5.45], [-0.001, -0.005, -5.551], [1.634, 2.735, -5.484], [-0.012, 9.206, -4.89], [-3.191, 9.19, -4.89], [1.596, 6.448, -4.918], [-1.597, 6.455, -4.873], [3.199, 3.671, -4.872], [0.007, 3.678, -4.918], [0.0, 9.204, -2.917], [-3.188, 9.204, -2.917], [1.594, 6.443, -2.917], [-1.594, 6.443, -2.917], [3.188, 3.682, -2.917], [0.0, 3.682, -2.917], [1.594, 8.284, -2.277], [-1.594, 8.284, -2.277], [3.188, 5.522, -2.277], [0.0, 5.522, -2.277], [0.0, 0.0, -2.277], [1.594, 2.761, -2.277], [1.594, 8.284, -0.32], [-1.594, 8.284, -0.32], [3.188, 5.522, -0.32], [0.0, 5.522, -0.32], [0.0, 0.0, -0.32], [1.594, 2.761, -0.32], [0.0, 9.204, 0.32], [-3.188, 9.204, 0.32], [1.594, 6.443, 0.32], [-1.594, 6.443, 0.32], [3.188, 3.682, 0.32], [0.0, 3.682, 0.32], [0.0, 9.204, 2.277], [-3.188, 9.204, 2.277], [1.594, 6.443, 2.277], [-1.594, 6.443, 2.277], [3.188, 3.682, 2.277], [0.0, 3.682, 2.277], [1.594, 8.284, 2.917], [-1.594, 8.284, 2.917], [3.188, 5.522, 2.917], [0.0, 5.522, 2.917], [0.0, 0.0, 2.917], [1.594, 2.761, 2.917], [1.594, 8.286, 4.868], [-1.591, 8.286, 4.874], [3.188, 5.53, 4.868], [0.006, 5.527, 4.875], [0.001, -0.003, 4.868], [1.592, 2.763, 4.862], [0.003, 9.206, 5.519], [-3.193, 9.21, 5.502], [1.6, 6.449, 5.52], [-1.595, 6.441, 5.5], [3.185, 3.684, 5.496], [0.003, 3.68, 5.513], [3.187, 3.688, 7.432], [1.586, 0.928, 7.446], [-1.61, 6.431, 7.449], [0.009, 3.682, 7.462], [1.604, 6.468, 7.479], [0.01, 9.196, 7.48], [-1.617, 8.277, 8.055], [0.005, 5.524, 8.068], [4.767, 2.779, 8.091], [-1.583, 2.749, 8.113], [1.613, 2.768, 8.121], [-3.183, 5.532, 8.157], [-1.624, 8.253, 9.981], [0.021, 5.566, 9.996], [4.726, 2.762, 10.023], [-1.585, 2.748, 10.051], [1.625, 2.77, 10.058], [-3.162, 5.577, 10.189], [-0.126, 9.233, 10.591], [1.626, 6.404, 10.657], [0.018, 3.7, 10.644], [1.554, 0.913, 10.669], [-1.478, 6.487, 10.727], [3.195, 3.684, 10.858], [-3.23, 5.729, 12.342], [0.09, 3.762, 12.521], [-0.16, 8.994, 12.525], [1.388, 0.811, 12.548], [1.599, 6.559, 12.576], [3.333, 3.756, 12.827], [-1.599, 6.384, 12.818], [1.578, 4.687, 13.176], [0.098, 10.688, 13.229], [0.174, 2.078, 13.258], [-1.821, 8.569, 13.274], [-1.473, 4.282, 13.31], [0.043, 6.942, 13.513], [2.926, 3.065, 14.535], [-2.272, 6.426, 14.657], [1.395, 4.012, 15.261], [-2.142, 4.617, 15.314], [-1.31, 7.998, 15.272], [-0.013, 0.251, 15.298], [2.596, 5.455, 15.839], [-0.016, 9.461, 15.803], [-0.29, 4.892, 15.871], [-2.884, 8.926, 15.832], [-0.212, 1.213, 16.978], [-2.595, 5.262, 17.087], [1.752, 3.287, 17.04], [-0.606, 7.37, 16.996], [2.904, 4.816, 17.689], [0.474, 8.936, 17.66], [-0.679, 5.502, 17.706], [1.676, 1.346, 17.667], [-0.761, 3.62, 18.326], [-3.203, 7.752, 18.297], [1.234, 5.688, 18.317], [-1.197, 9.812, 18.292], [1.397, 2.135, 19.464], [-0.996, 6.27, 19.482], [3.415, 4.169, 19.473], [0.999, 8.314, 19.471], [-0.275, 2.974, 20.118], [-2.692, 7.12, 20.103], [0.914, 6.432, 20.114], [3.295, 2.288, 20.108], [0.815, 4.542, 20.758], [-1.618, 8.696, 20.753], [-1.969, 3.81, 20.757], [-4.37, 7.973, 20.753], [2.996, 3.063, 21.904], [0.592, 7.189, 21.899], [0.236, 2.326, 21.912], [-2.186, 6.47, 21.895], [1.316, 3.89, 22.562], [-1.097, 8.04, 22.536], [-2.285, 4.584, 22.54], [0.106, 0.457, 22.561], [2.369, 5.474, 23.244], [-0.034, 9.638, 23.18], [-0.37, 4.706, 23.179], [-2.78, 8.863, 23.24]]}, "structure_relaxed_in_r2scan": {"lattice_angstrom": [[4.783, 2.761, 0.0], [-4.783, 8.284, 0.0], [1.851, -1.767, 38.588]], "species": ["O", "O", "O", "O", "Rh", "Rh", "Rh", "Rh", "O", "O", "O", "O", "O", "O", "O", "O", "Ga", "Ga", "Ga", "Ga", "Ga", "Ga", "N", "N", "N", "N", "Ga", "Ga", "Ga", "Ga", "Ga", "Ga", "N", "N", "N", "N", "N", "N", "Ga", "Ga", "Ga", "Ga", "Ga", "Ga", "N", "N", "N", "N", "N", "N", "Ga", "Ga", "Ga", "Ga", "Ga", "Ga", "N", "N", "N", "N", "N", "N", "Ga", "Ga", "Ga", "Ga", "Ga", "Ga", "N", "N", "N", "N", "N", "N", "Ga", "Ga", "Ga", "Ga", "Ga", "Ga", "N", "N", "N", "N", "N", "N", "Ga", "Ga", "Ga", "Ga", "Ga", "Ga", "N", "N", "N", "N", "N", "N", "Ga", "Ga", "Ga", "Ga", "Ga", "Ga", "N", "N", "N", "N", "N", "N", "Ga", "Ga", "Ga", "Ga", "Ga", "Ga", "N", "N", "N", "N", "N", "N", "O", "Ga", "Ga", "Ga", "Ga", "Ga", "Ga", "O", "O", "O", "O", "O", "O", "O", "O", "Rh", "Rh", "Rh", "Rh", "O", "O", "O", "O", "O", "O", "O", "O", "Rh", "Rh", "Rh", "Rh", "O", "O", "O", "O", "O", "O", "O", "O", "Rh", "Rh", "Rh", "Rh", "O", "O", "O", "O", "O", "O", "O", "O", "Rh", "Rh", "Rh", "Rh", "O", "O", "O", "O"], "cartesian_positions_angstrom": [[-2.417, 9.114, -14.268], [0.306, 9.92, -14.268], [-0.038, 5.014, -14.142], [2.73, 5.737, -14.144], [3.375, 2.39, -13.602], [-2.618, 7.252, -13.602], [1.054, 6.614, -13.543], [-0.124, 3.124, -13.544], [-2.776, 5.445, -12.724], [1.73, 3.152, -12.724], [-0.562, 1.283, -12.634], [-0.762, 7.151, -12.637], [-1.198, 9.932, -11.743], [-3.157, 7.802, -11.743], [1.257, 5.907, -11.589], [-0.63, 3.655, -11.59], [-0.591, 5.477, -11.607], [2.856, 5.033, -11.605], [1.914, 2.482, -10.977], [-3.271, 5.937, -10.978], [-1.362, 8.118, -11.025], [-0.026, 11.329, -11.026], [-1.596, 6.208, -10.123], [2.986, 3.796, -10.123], [0.055, 8.595, -9.879], [1.098, 1.27, -9.88], [-1.583, 6.443, -8.259], [3.194, 3.691, -8.258], [-0.025, 9.153, -8.124], [1.536, 0.924, -8.124], [0.058, 3.65, -7.875], [1.596, 6.51, -7.876], [3.197, 5.544, -7.517], [0.022, 5.52, -7.517], [-1.648, 8.249, -7.484], [4.726, 2.733, -7.484], [-3.144, 5.557, -7.419], [1.645, 2.783, -7.419], [1.601, 8.319, -5.483], [-1.608, 8.281, -5.547], [3.192, 5.505, -5.489], [-0.014, 5.535, -5.488], [-0.01, -0.01, -5.547], [1.628, 2.75, -5.483], [-0.011, 9.202, -4.876], [-3.196, 9.196, -4.876], [1.597, 6.444, -4.894], [-1.582, 6.451, -4.864], [3.201, 3.688, -4.864], [0.002, 3.684, -4.894], [0.0, 9.204, -2.917], [-3.188, 9.204, -2.917], [1.594, 6.443, -2.917], [-1.594, 6.443, -2.917], [3.188, 3.682, -2.917], [0.0, 3.682, -2.917], [1.594, 8.284, -2.277], [-1.594, 8.284, -2.277], [3.188, 5.522, -2.277], [0.0, 5.522, -2.277], [0.0, 0.0, -2.277], [1.594, 2.761, -2.277], [1.594, 8.284, -0.32], [-1.594, 8.284, -0.32], [3.188, 5.522, -0.32], [0.0, 5.522, -0.32], [0.0, 0.0, -0.32], [1.594, 2.761, -0.32], [0.0, 9.204, 0.32], [-3.188, 9.204, 0.32], [1.594, 6.443, 0.32], [-1.594, 6.443, 0.32], [3.188, 3.682, 0.32], [0.0, 3.682, 0.32], [0.0, 9.204, 2.277], [-3.188, 9.204, 2.277], [1.594, 6.443, 2.277], [-1.594, 6.443, 2.277], [3.188, 3.682, 2.277], [0.0, 3.682, 2.277], [1.594, 8.284, 2.917], [-1.594, 8.284, 2.917], [3.188, 5.522, 2.917], [0.0, 5.522, 2.917], [0.0, 0.0, 2.917], [1.594, 2.761, 2.917], [1.595, 8.285, 4.875], [-1.591, 8.285, 4.881], [3.189, 5.528, 4.874], [0.006, 5.525, 4.882], [0.001, -0.004, 4.874], [1.592, 2.762, 4.868], [0.004, 9.206, 5.515], [-3.192, 9.21, 5.499], [1.603, 6.448, 5.514], [-1.593, 6.441, 5.497], [3.187, 3.683, 5.495], [0.005, 3.678, 5.51], [3.191, 3.686, 7.442], [1.588, 0.927, 7.453], [-1.606, 6.432, 7.458], [0.013, 3.681, 7.469], [1.609, 6.467, 7.485], [0.012, 9.196, 7.488], [-1.614, 8.279, 8.048], [0.01, 5.524, 8.057], [4.772, 2.777, 8.089], [-1.578, 2.748, 8.108], [1.615, 2.767, 8.118], [-3.181, 5.532, 8.144], [-1.622, 8.254, 9.99], [0.025, 5.567, 9.998], [4.727, 2.76, 10.038], [-1.58, 2.744, 10.063], [1.624, 2.77, 10.071], [-3.156, 5.576, 10.205], [-0.115, 9.227, 10.586], [1.632, 6.408, 10.649], [0.02, 3.707, 10.64], [1.557, 0.913, 10.664], [-1.477, 6.487, 10.7], [3.196, 3.681, 10.851], [-3.219, 5.739, 12.346], [0.101, 3.784, 12.528], [-0.151, 8.987, 12.539], [1.395, 0.811, 12.559], [1.618, 6.562, 12.579], [3.352, 3.752, 12.849], [-1.607, 6.389, 12.872], [1.599, 4.683, 13.156], [0.102, 10.688, 13.206], [0.182, 2.087, 13.211], [-1.814, 8.553, 13.254], [-1.47, 4.279, 13.309], [0.054, 6.921, 13.481], [2.942, 3.061, 14.55], [-2.262, 6.438, 14.694], [1.394, 3.975, 15.278], [-2.174, 4.62, 15.338], [-1.298, 8.001, 15.317], [0.001, 0.272, 15.328], [2.53, 5.448, 15.871], [-0.022, 9.476, 15.846], [-0.322, 4.82, 15.91], [-2.871, 8.939, 15.872], [-0.204, 1.295, 16.966], [-2.601, 5.308, 17.095], [1.8, 3.259, 17.047], [-0.53, 7.335, 16.983], [2.887, 4.807, 17.717], [0.463, 8.928, 17.69], [-0.699, 5.489, 17.729], [1.661, 1.356, 17.7], [-0.838, 3.626, 18.388], [-3.285, 7.769, 18.349], [1.199, 5.618, 18.374], [-1.225, 9.743, 18.354], [1.403, 2.199, 19.478], [-1.002, 6.332, 19.471], [3.475, 4.139, 19.473], [1.051, 8.286, 19.47], [-0.288, 2.966, 20.16], [-2.71, 7.112, 20.133], [0.892, 6.425, 20.143], [3.28, 2.284, 20.149], [0.723, 4.556, 20.832], [-1.697, 8.707, 20.818], [-2.002, 3.734, 20.824], [-4.404, 7.895, 20.824], [2.995, 3.118, 21.932], [0.592, 7.245, 21.9], [0.279, 2.302, 21.94], [-2.133, 6.441, 21.893], [1.294, 3.892, 22.612], [-1.121, 8.034, 22.57], [-2.303, 4.568, 22.573], [0.095, 0.437, 22.607], [2.308, 5.49, 23.29], [-0.108, 9.628, 23.254], [-0.413, 4.649, 23.257], [-2.801, 8.8, 23.288]]}}], "notes_on_the_results": {"notes": ["in 1 of its 2 cells the two crystals have mixed, so the interface isn't abrupt: the barrier there is that of the mixed layer found, and not of the contact's own crystal and face, and the interface energy includes the heat of that reaction, as far as this thin cell and short search let it go", "the search could add or remove atoms at the chemical potentials given, as if from a reservoir, and the interface energy includes what that gained; had the two crystals been their only source, with pure elements left over, the same cells would give 0.11 J/m², or less if those elements reacted in turn"]}, "run_times": ["structure search with the learned potential PET-MAD, 2 runs (181 to 219 atoms): 1,143 to 1,168 s each on 16 vCPUs (AMD EPYC).", "r²SCAN relaxation in our DFT code, 2 runs (181 to 219 atoms): 305 to 552 s each on 16 vCPUs (AMD EPYC).", "r²SCAN single point in our DFT code (219 atoms): 1,748 s on 16 vCPUs (Intel Xeon).", "r²SCAN single point in our DFT code (181 atoms): 421 s on 16 vCPUs (AMD EPYC)."]}